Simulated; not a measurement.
{"formula": "Al5P3S3", "space_group": "Pmm2", "property": "lattice thermal conductivity", "of": {"temperature_K": 600}, "method": {"name": "the phonons' Boltzmann equation with three-phonon, four-phonon and isotope scattering, and wave-like tunnelling between branches, on forces from r²SCAN", "program": "The DFT code, phono3py 4.13 and FourPhonon 1.3, with our own scripts for the force constants", "known_error": "In our test of r²SCAN near 300 K on 44 crystals that are bonded in three dimensions, it lay typically 13% above single crystals' measured values and 50% above polycrystals', and one in ten was off by a factor of 2."}, "notes": ["The conductivity is a mean over directions, for the perfect lattice as it is at 0 K, whether or not that survives to this temperature.", "The force constants were fitted to the forces in 128 randomly displaced supercells, with Born charges found by perturbation theory with r²SCAN.", "The strongest bonds set the cubic forces' share, which says little of a loosely held atom.", "The carriers' medians are weighted by the heat that each mode carries, and that of the free path needn't be the product of the other two. These medians follow whichever modes still carry the heat, so more scattering can raise them.", "The carriers' speed along a direction is only its part that way, and the figures that name no direction are of the mean.", "Branches are counted from the lowest at each wavevector.", "The phonons' mesh has 825 wavevectors, and a listed mode's share of the heat is that of all its equivalent wavevectors together. The modes nearest Γ also stand for the longer waves that the mesh misses, so their shares, and those of the lowest frequencies, depend on the mesh. The four-phonon rates are sampled at random, so the lifetime and share of a mode that is scattered mostly that way can be far off.", "Tunnelling between branches is in the conductivity, and is left out of the shares of the heat and of the medians.", "The crystal is taken as perfectly ordered, and any mixing of its elements on one kind of site, as in a solid solution, would usually lower the conductivity, and greatly if their masses differ widely.", "An element's sites are numbered in the order in which the structure lists them.", "Wavevectors q are in the reciprocal axes of the conventional cell.", "The remaining notes are on the crystal's structure and ground state.", "The gap in r²SCAN is typically 20 to 30% too narrow, by our tests."], "structure": {"cell": {"a": 3.793, "b": 11.369, "c": 5.44}, "sites": [["Al", "1a", 0, 0, 0], ["Al", "2g", 0, 0.3432, 0.0155], ["Al", "2h", 0.5, 0.171, 0.5041], ["P", "1c", 0.5, 0, 0.2571], ["P", "2g", 0, 0.1739, 0.7588], ["S", "1b", 0, 0.5, 0.7837], ["S", "2h", 0.5, 0.336, 0.2645]], "relaxed_in": "r²SCAN", "starting_structure": "a calculated one from the Alexandria database"}, "values": {"conductivity_W_per_m_K": 11, "conductivity_by_axis_W_per_m_K": {"a": 16, "b": 6.7, "c": 10}, "isotopically_pure_conductivity_W_per_m_K": 11, "conductivity_in_100_nm_grains_W_per_m_K": 6.8, "conductivity_by_axis_within_one_100_nm_grain_W_per_m_K": {"a": 11, "b": 3.8, "c": 5.8}, "frequency_below_which_heat_is_carried_in_100_nm_grains_cm-1": {"50%": 104, "90%": 226}, "percent_of_heat_by_the_lowest_three_branches_in_100_nm_grains": 50, "lattice_thermal_diffusivity_mm2_per_s": 6.0, "isochoric_heat_capacity_MJ_per_m3_K": 1.85, "heat_carriers": {"median_free_path_nm": 60, "median_speed_km_per_s": 3.4, "median_lifetime_ps": 16, "percent_of_heat_capacity_that_carries_half_the_heat": 1.4}, "heat_carriers_along_the_best_direction": {"median_speed_km_per_s": 2.8, "median_lifetime_ps": 11, "percent_of_heat_capacity_that_carries_half_the_heat": 1.5}, "heat_carriers_along_the_worst_direction": {"median_speed_km_per_s": 2.1, "median_lifetime_ps": 23, "percent_of_heat_capacity_that_carries_half_the_heat": 0.42}, "frequency_below_which_heat_is_carried_cm-1": {"50%": 74, "90%": 190}, "percent_of_heat_by_frequency_cm-1": {"0 to 50": 27, "50 to 75": 23, "75 to 100": 15, "100 to 125": 9, "125 to 150": 7, "150 to 175": 6, "175 to 200": 5, "200 to 225": 2, "225 to 250": 1, "over 250": 5}, "percent_of_heat_by_branch": {"1": 26, "2": 23, "3": 17, "4": 6, "5": 3, "6": 2, "7 to 33": 23}, "modes_that_carry_the_most_heat": [{"branch": 3, "at": "q = (0, 0, 1/11)", "equivalent_wavevectors": 2, "frequency_cm-1": 35, "speed_km_per_s": 6.1, "lifetime_ps": 74, "percent_of_heat": 1.9}, {"branch": 1, "at": "q = (1/15, 1/5, 1/11)", "equivalent_wavevectors": 8, "frequency_cm-1": 32, "speed_km_per_s": 3.4, "lifetime_ps": 68, "percent_of_heat": 1.8}, {"branch": 3, "at": "q = (0, 1/5, 0)", "equivalent_wavevectors": 2, "frequency_cm-1": 41, "speed_km_per_s": 6.6, "lifetime_ps": 53, "percent_of_heat": 1.7}, {"branch": 3, "at": "q = (1/15, 0, 0)", "equivalent_wavevectors": 2, "frequency_cm-1": 45, "speed_km_per_s": 7.2, "lifetime_ps": 43, "percent_of_heat": 1.7}, {"branch": 3, "at": "q = (1/15, 1/5, 0)", "equivalent_wavevectors": 4, "frequency_cm-1": 52, "speed_km_per_s": 6.1, "lifetime_ps": 34, "percent_of_heat": 1.6}, {"branch": 1, "at": "q = (1/15, 1/5, 0)", "equivalent_wavevectors": 4, "frequency_cm-1": 31, "speed_km_per_s": 4.0, "lifetime_ps": 75, "percent_of_heat": 1.6}, {"branch": 1, "at": "q = (0, 1/5, 1/11)", "equivalent_wavevectors": 4, "frequency_cm-1": 29, "speed_km_per_s": 3.6, "lifetime_ps": 91, "percent_of_heat": 1.5}, {"branch": 2, "at": "q = (1/15, 1/5, 0)", "equivalent_wavevectors": 4, "frequency_cm-1": 39, "speed_km_per_s": 4.6, "lifetime_ps": 52, "percent_of_heat": 1.4}], "heat_capacity_weighted_anharmonic_linewidth_percent_of_frequency": 1.3, "cubic_forces_at_classical_thermal_displacements_percent_of_harmonic": 23, "four_phonon_percent_of_heat_carrying_phonons_scattering": 19, "tunnelling_percent_of_conductivity": 2}, "ground_state": {"method": "r²SCAN", "program": "dft", "energy_above_hull_meV_per_atom": 11, "magnetic_order": "none"}, "notes_on_the_results": {"notes": ["The conductivity would be 28% higher without four-phonon scattering, and 1% lower in the relaxation-time approximation.", "Our own correction for the longest sound waves, which phono3py's mesh samples poorly, gives 10% of the conductivity.", "The grains' walls are taken to scatter every phonon. The conductivity in grains includes 0.22 W/(m K) of tunnelling, which was calculated again with the walls' scattering added to the modes' widths. The values by axis within one grain include tunnelling.", "By the fitted force constants, the lowest optical mode at Γ is 77 cm⁻¹, moving the atoms mostly along a, with 46% of its kinetic energy on Al (29% on Al2 and 17% on Al3), 34% on S (34% on S2) and 20% on P (20% on P2); and the lowest mode of the waves that double the cell, at q = (0, 1/2, 0), is 31 cm⁻¹, moving the atoms mostly along a, with 46% of its kinetic energy on Al (20% on Al3 and 14% on Al2), 37% on P (24% on P2 and 13% on P1) and 17% on S (17% on S2). Under 40 cm⁻¹ the fit can be off by tens of cm⁻¹, and can hide a weak instability. A mode can be low because its atoms are heavy, so these shares needn't show which atom is held most loosely.", "A separate calculation of its harmonic spectrum, by frozen waves, found no imaginary mode at its own wavevectors."]}, "run_times": {"this_property": ["Drawing of randomly displaced supercells: 1 s on 4 vCPUs (AMD EPYC).", "r²SCAN single point, 102 runs: from 5 s (44 atoms, 10 k-points) to 12 s (55 atoms, 2×2×2 k-mesh) on 16 vCPUs (AMD EPYC), summing to 14 min.", "r²SCAN single point, 30 runs (33 atoms): from 10 s to 17 s (both of those: 12 k-points) on 4 vCPUs (AMD EPYC), summing to 7.2 min.", "r²SCAN DFPT permittivity and Born charges with their ground state (11 atoms, 64 k-points, further k-points of its own for the field's response): 18 s on 16 vCPUs (AMD EPYC).", "phono3py and FourPhonon, phonon Boltzmann transport with three-phonon scattering and randomly sampled four-phonon processes, after a fit of force constants to given forces (11 atoms, 825 three-phonon q-points): 2.7 min on 16 vCPUs (Intel Xeon).", "Together these used 5.0 vCPU-hours."]}}